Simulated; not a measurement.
{"formula": "La2CuAlS5", "space_group": "Cmc2_1", "property": "spontaneous polarisation and its reversal", "method": {"name": "r²SCAN, by the Berry phase along a path from a relaxed non-polar structure, at 0 K", "program": "The DFT code, with our own scripts for that structure, the path, the branch and the barrier", "known_error": "In our tests on 22 ferroelectric phases, the polarisation at 0 K was typically 28% from the one measured at finite temperature and usually too high, by half or more in all five with barriers under 5 meV per atom. At worst it was 6.6 times the measured one in SrBi₂Ta₂O₉ and 3.5 times in Sn₂P₂S₆, or 1.9 and 2.3 times other published values, which we took up only after seeing those misses. No measurement tests the barrier or the field."}, "notes": ["The polarisation is the change from the reference, a non-polar structure halfway to the reversed crystal, on the one branch that the Berry phase follows over 7 points of a path from there to the crystal, which are interpolated and not relaxed. It is the charge that this route carries, and one that moves other atoms, or turns whole molecules, can give another size or the opposite sign.", "The reference was relaxed with its symmetry held, and is given with its own axes, origin and order of sites.", "The shifts of the crystal's sites run from the reference to the crystal, and are measured from the mean of the S atoms.", "The reference is the top of the path. Another route could be easier.", "The ideal field comes from the path's steepest slope of the energy against the polarisation, with the whole crystal turning over at once. Real crystals switch at far lower fields, by moving the walls between domains, if they don't break down first.", "Of three far references that were found, DFT was given only the two that a learned potential, PET-OMat, chose after relaxing each itself. No value here is the potential's.", "References were sought only in the crystal's primitive cell. An antipolar order that needs a larger cell wasn't tried, and could lie far lower, even below the crystal.", "The remaining notes are on the crystal's structure and ground state.", "r²SCAN puts Cu's and Ag's filled d levels too high, so such a compound's gap is typically 0.6 to 1.1 eV too narrow, and can close."], "caution": "Some of these results are doubtful; see the notes after them.", "structure": {"cell": {"a": 3.991, "b": 17.136, "c": 11.165}, "sites": [["La", "4a", 0, 0.1146, 0], ["La", "4a", 0, 0.12, 0.3807], ["Cu", "4a", 0, 0.2436, 0.5925], ["Al", "4a", 0, 0.4058, 0.2127], ["S", "4a", 0, 0.0414, 0.6376], ["S", "4a", 0, 0.3057, 0.3497], ["S", "4a", 0, 0.3107, 0.0467], ["S", "4a", 0, 0.3573, 0.6876], ["S", "4a", 0, 0.4915, 0.3892]], "relaxed_in": "r²SCAN", "starting_structure": "a calculated one from the Alexandria database"}, "values": {"spontaneous_polarisation_μC_per_cm2": 16.8, "switching_barrier_upper_bound_meV_per_atom": 50.8, "polar_well_depth_upper_bound_meV_per_atom": 50.8, "ideal_switching_field_upper_bound_MV_per_cm": 32.9, "its_components_along_the_axes_μC_per_cm2": {"c": 16.8}, "quanta_between_branches_μC_per_cm2": {"c": 46.9}, "shifts_along_the_polarisation_Å": {"La1": 0.21, "La2": 0.19, "Cu": -0.89, "Al": 0.45, "S1": -0.39, "S2": 0.32, "S3": 0.26, "S4": 0.17, "S5": -0.37}, "reference_band_gap_eV": 1.08, "reference_energy_above_the_crystal_meV_per_atom": 50.8, "reference_structure": {"space_group": "Cmcm", "cell": {"a": 3.935, "b": 17.122, "c": 11.243}, "sites": [["La", "8f", 0, 0.3844, 0.0588], ["Cu", "4c", 0, 0.7346, 0.25], ["Al", "4c", 0, 0.1067, 0.25], ["S", "4a", 0, 0, 0], ["S", "4c", 0, 0.5381, 0.25], ["S", "4c", 0, 0.8633, 0.25], ["S", "8f", 0, 0.1964, 0.1009]]}}, "ground_state": {"method": "r²SCAN", "program": "dft", "energy_above_hull_meV_per_atom": 41, "magnetic_order": "none"}, "notes_on_the_results": {"notes": ["The path has a gap at every point that was calculated.", "The search went on to far references, which take a large shear, or a shift of over 1.2 Å for some atom or 0.56 Å as a root mean square. Their paths' values are printed only for comparison, since a real crystal may well not switch by so long a route.", "A far one, in space group C2/c, lies 204 meV per atom above the crystal. Its unrelaxed path's barrier is 213 meV per atom, and it carries 63.7 μC/cm².", "A far one, in space group C2/c, lies 265 meV per atom above the crystal. Its unrelaxed path's barrier is 265 meV per atom, and it carries 6.6 μC/cm²."]}, "run_times": {"this_property": ["r²SCAN relaxation (18 atoms, 24 k-points, 7 steps): 37 s on 4 vCPUs (AMD EPYC).", "r²SCAN relaxation, 4 runs (18 atoms): from 8 s (20 k-points, 2 steps) to 16 s (24 k-points, 9 steps) on 16 vCPUs (AMD EPYC), summing to 47 s.", "r²SCAN single point (18 atoms, 120 k-points): 24 s on 4 vCPUs (AMD EPYC).", "r²SCAN single point, 2 runs (18 atoms, 108 k-points): 11 to 13 s each on 16 vCPUs (AMD EPYC).", "r²SCAN single point with band energies, 5 runs (18 atoms): from 7 s (81 k-points, bands at 15 k-points) to 23 s (81 k-points, bands at 114 k-points) on 16 vCPUs (AMD EPYC), summing to 69 s.", "r²SCAN single point with band energies (18 atoms, 24 k-points, bands at 5 k-points): 15 s on 4 vCPUs (AMD EPYC).", "r²SCAN single point with Berry-phase polarisation, 26 runs (18 atoms, 147 k-points): 10 to 22 s each on 16 vCPUs (AMD EPYC), summing to 7.0 min.", "The learned potential PET-OMat, screening of polarisation-switching paths (18 atoms, 3 paths): 12 s on 4 vCPUs (Intel Xeon).", "Together these used 2.6 vCPU-hours."]}}